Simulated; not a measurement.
{"formula": "YBiV2O8", "space_group": "I-4m2", "property": "second-order optical susceptibility", "method": {"name": "r²SCAN perturbation theory to third order, for the electrons at low frequency with the ions held", "program": "The DFT code, with our own scripts for the figures over directions", "known_error": "In our tests on 17 crystals with gaps over 1.5 eV in r²SCAN, a main entry was typically 15% from the one measured with infrared light and at worst 3 times it, in NaNO₂, and small entries were far rougher."}, "notes": ["The response has local fields but no excitons, and keeps r²SCAN's own gap, which is about 3.2 eV on its k-mesh, though a mesh can miss the band edges.", "d is half of χ⁽²⁾, in Voigt's notation with x, y and z along a, b and c. Symmetry, and Kleinman's at low frequency, gives the entries that aren't listed, and all change sign in the inverted crystal.", "A powder's d is Kurtz and Perry's root mean square over orientations, which ignores phase matching. The largest d is a size, without its sign.", "Miller's ratio is the powder's d over the cube of the mean linear susceptibility.", "The tests that give the known error had no compound of Bi.", "The values leave out spin–orbit coupling."], "values": {"powder_d_pm_per_V": 2.36, "largest_d_with_pump_and_harmonic_polarised_alike_pm_per_V": 3.22, "light_polarised_for_that_d": "at θ = 55° from z and φ = 0° from x", "d_pm_per_V": {"d31": 2.79}, "refractive_indices_for_light_polarised": {"across c": 2.071, "along c": 2.324}, "miller_ratio_pm_per_V": 0.048}, "structure": {"cell": {"a": 7.219, "c": 6.362}, "sites": [["Y", "2a", 0, 0, 0], ["Bi", "2c", 0, 0.5, 0.25], ["V", "2b", 0, 0, 0.5], ["V", "2d", 0, 0.5, 0.75], ["O", "8i", 0.1795, 0, 0.6749], ["O", "8i", 0.3148, 0, 0.0816]], "relaxed_in": "r²SCAN", "starting_structure": "a calculated one from the Materials Project"}, "ground_state": {"method": "r²SCAN", "program": "dft", "energy_above_hull_meV_per_atom": 5, "magnetic_order": "none"}, "notes_on_the_results": {"notes": ["The remaining notes are on the crystal's structure and ground state.", "Without spin–orbit coupling, a wide gap in r²SCAN of an oxide of Bi is typically within about 10% of the measured edge of absorption."]}, "run_times": {"this_property": ["r²SCAN DFPT Raman tensors and χ⁽²⁾ with their ground state (12 atoms, 3×3×3 k-mesh, 5×5×5 k-mesh for the density and further k-points of its own for the field's response): 8 s on one H100 GPU."]}}